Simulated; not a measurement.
{"formula": "Mg6CdZnO8", "space_group": "P4/mmm", "property": "lattice thermal conductivity", "of": {"temperature_K": 600}, "method": {"name": "the phonons' Boltzmann equation with three-phonon, four-phonon and isotope scattering, and wave-like tunnelling between branches, on forces from r²SCAN", "program": "The DFT code, phono3py 4.13 and FourPhonon 1.3, with our own scripts for the force constants", "known_error": "In our test of r²SCAN near 300 K on 7 crystals with such strongly damped phonons, it was typically a factor of 1.4 from the measured value, and mostly too low."}, "notes": ["Mg and Cd are ordered here on sites with like surroundings, over which a real sample may mix them at random. The conductivity is the ordered model's. Scattering by disorder is left out, so the disordered alloy's may be several times lower, above all where it mixes unlike masses.", "The conductivity is a mean over directions, for the perfect lattice as it is at 0 K, whether or not that survives to this temperature.", "The force constants were fitted to the forces in 68 randomly displaced supercells, with Born charges found by perturbation theory with r²SCAN.", "The strongest bonds set the cubic forces' share, which says little of a loosely held atom.", "The carriers' medians are weighted by the heat that each mode carries, and that of the free path needn't be the product of the other two. These medians follow whichever modes still carry the heat, so more scattering can raise them.", "Branches are counted from the lowest at each wavevector.", "The phonons' mesh has 405 wavevectors, and a listed mode's share of the heat is that of all its equivalent wavevectors together. The modes nearest Γ also stand for the longer waves that the mesh misses, so their shares, and those of the lowest frequencies, depend on the mesh.", "Tunnelling between branches is in the conductivity, and is left out of the shares of the heat and of the medians.", "This cell is nearly made up of copies of a smaller one, whose branches it folds together, so tunnelling's share isn't settled. In our test, on structures that a learned potential relaxed and with its forces, practically pure MgO, Si and AlN in cells of 16 to 64 atoms got 11 to 25% less conductivity than in their own cells, and up to 22% of it counted as tunnelling, against under 1%.", "An element's sites are numbered in the order in which the structure lists them.", "Wavevectors q are in the reciprocal axes of the conventional cell.", "The remaining notes are on the crystal's structure and ground state.", "The gap of an oxide of Zn, Cd, In or tetravalent Sn in r²SCAN is often half the real one."], "caution": "Some of these results are doubtful; see the notes after them.", "values": {"conductivity_W_per_m_K": 4.8, "conductivity_by_axis_W_per_m_K": {"a": 5.4, "b": 5.4, "c": 3.4}, "isotopically_pure_conductivity_W_per_m_K": 4.8, "conductivity_in_100_nm_grains_W_per_m_K": 3.5, "conductivity_by_axis_within_one_100_nm_grain_W_per_m_K": {"a": 4.1, "b": 4.1, "c": 2.2}, "frequency_below_which_heat_is_carried_in_100_nm_grains_cm-1": {"50%": 119, "90%": 396}, "percent_of_heat_by_the_lowest_three_branches_in_100_nm_grains": 51, "lattice_thermal_diffusivity_mm2_per_s": 1.2, "isochoric_heat_capacity_MJ_per_m3_K": 3.89, "heat_carriers": {"median_free_path_nm": 20, "median_speed_km_per_s": 4.2, "median_lifetime_ps": 3.5, "percent_of_heat_capacity_that_carries_half_the_heat": 0.3}, "frequency_below_which_heat_is_carried_cm-1": {"50%": 75, "90%": 318}, "percent_of_heat_by_frequency_cm-1": {"0 to 50": 34, "50 to 100": 28, "100 to 150": 9, "150 to 200": 7, "200 to 250": 8, "250 to 300": 3, "300 to 350": 3, "350 to 400": 2, "400 to 450": 2, "over 450": 5}, "percent_of_heat_by_branch": {"1": 23, "2": 35, "3": 10, "4": 2, "5": 2, "6": 3, "7 to 48": 26}, "modes_that_carry_the_most_heat": [{"branch": 2, "at": "q = (1/9, 0, 0)", "equivalent_wavevectors": 4, "frequency_cm-1": 43, "speed_km_per_s": 4.8, "lifetime_ps": 39, "percent_of_heat": 11.6}, {"branch": 1, "at": "q = (1/9, 0, 0)", "equivalent_wavevectors": 4, "frequency_cm-1": 42, "speed_km_per_s": 4.5, "lifetime_ps": 40, "percent_of_heat": 10.5}, {"branch": 2, "at": "q = (1/9, 0, 1/5)", "equivalent_wavevectors": 8, "frequency_cm-1": 56, "speed_km_per_s": 4.2, "lifetime_ps": 16, "percent_of_heat": 6.0}, {"branch": 1, "at": "q = (0, 0, 1/5)", "equivalent_wavevectors": 2, "frequency_cm-1": 38, "speed_km_per_s": 4.7, "lifetime_ps": 45, "percent_of_heat": 5.5}, {"branch": 2, "at": "q = (0, 0, 1/5)", "equivalent_wavevectors": 2, "frequency_cm-1": 38, "speed_km_per_s": 4.7, "lifetime_ps": 45, "percent_of_heat": 5.5}, {"branch": 2, "at": "q = (1/9, 1/9, 0)", "equivalent_wavevectors": 4, "frequency_cm-1": 60, "speed_km_per_s": 4.7, "lifetime_ps": 17, "percent_of_heat": 4.1}, {"branch": 3, "at": "q = (1/9, 0, 1/5)", "equivalent_wavevectors": 8, "frequency_cm-1": 90, "speed_km_per_s": 6.9, "lifetime_ps": 3.2, "percent_of_heat": 3.2}, {"branch": 3, "at": "q = (1/9, 0, 0)", "equivalent_wavevectors": 4, "frequency_cm-1": 65, "speed_km_per_s": 7.4, "lifetime_ps": 2.4, "percent_of_heat": 1.6}], "heat_capacity_weighted_anharmonic_linewidth_percent_of_frequency": 6.9, "that_linewidth_without_four_phonon_scattering_percent": 4.0, "cubic_forces_at_classical_thermal_displacements_percent_of_harmonic": 19, "four_phonon_percent_of_heat_carrying_phonons_scattering": 14, "tunnelling_percent_of_conductivity": null}, "structure": {"cell": {"a": 4.311, "c": 8.585}, "sites": [["Mg", "1a", 0, 0, 0], ["Mg", "1c", 0.5, 0.5, 0], ["Mg", "4i", 0, 0.5, 0.2446], ["Cd", "1b", 0, 0, 0.5], ["Zn", "1d", 0.5, 0.5, 0.5], ["O", "2e", 0, 0.5, 0.5], ["O", "2f", 0, 0.5, 0], ["O", "2g", 0, 0, 0.2336], ["O", "2h", 0.5, 0.5, 0.2478]], "relaxed_in": "r²SCAN", "starting_structure": "a calculated one from the Alexandria database"}, "ground_state": {"method": "r²SCAN", "program": "dft", "energy_above_hull_meV_per_atom": 77, "magnetic_order": "none"}, "notes_on_the_results": {"notes": ["The conductivity would be 18% higher without four-phonon scattering, and unchanged in the relaxation-time approximation.", "Our own correction for the longest sound waves, which phono3py's mesh samples poorly, gives 17% of the conductivity.", "The grains' walls are taken to scatter every phonon. The conductivity in grains includes 0.93 W/(m K) of tunnelling, which was calculated again with the walls' scattering added to the modes' widths. The values by axis within one grain include tunnelling.", "Tunnelling isn't calculated again for the mean values without four-phonon scattering and with one isotope of each element, but is held at 0.93 W/(m K).", "By the fitted force constants, the lowest optical mode at Γ is 121 cm⁻¹, moving the atoms mostly perpendicular to c, with 48% of its kinetic energy on Cd, 25% on Mg (11% on Mg3) and 21% on O; and the lowest mode of the waves that double the cell, at Z, is 76 cm⁻¹, moving the atoms mostly perpendicular to c, with 58% of its kinetic energy on Cd, 25% on Zn and 11% on O. A mode can be low because its atoms are heavy, so these shares needn't show which atom is held most loosely.", "At 600 K its phonons are strongly damped. Heat then also shifts their frequencies, which is left out, and can change the value by a third or more.", "A separate calculation of its harmonic spectrum, by frozen waves, found no imaginary mode at its own wavevectors."]}, "run_times": {"this_property": ["Drawing of randomly displaced supercells: 2 s on 4 vCPUs (AMD EPYC).", "r²SCAN single point, 32 runs: from 15 s (48 atoms, 6 k-points) to 27 s (48 atoms, 12 k-points) on 4 vCPUs (AMD EPYC), summing to 10 min.", "r²SCAN single point, 40 runs: from 8 s (64 atoms, 2×2×2 k-mesh) to 15 s (80 atoms, 2×2×2 k-mesh) on 16 vCPUs (AMD EPYC), summing to 7.4 min.", "r²SCAN DFPT permittivity and Born charges with their ground state (16 atoms, 64 k-points, further k-points of its own for the field's response): 14 s on 16 vCPUs (AMD EPYC).", "phono3py and FourPhonon, phonon Boltzmann transport with three-phonon scattering and randomly sampled four-phonon processes, after a fit of force constants to given forces (16 atoms, 405 three-phonon q-points): 1.7 min on 16 vCPUs (AMD EPYC).", "Together these used 3.2 vCPU-hours."]}}